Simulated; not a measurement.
{"formula": "LaGdZn2As2O2", "space_group": "P4mm", "property": "electric field gradients and quadrupole couplings", "method": {"name": "r²SCAN", "program": "dft", "known_error": "In our tests on 74 crystals, none a known magnet or with a U, 83 quadrupole couplings lay typically 10% from the measured ones, but small ones can be far off, and in four salts with nearly degenerate d orbitals Fe's Mössbauer splittings were mostly 1.6 to 3 times too large."}, "notes": ["The gradients are for atoms at rest. Vzz is the tensor's principal value of largest size. A coupling is the size of eQVzz/h, for the isotope's tabulated quadrupole moment Q (Stone, IAEA, INDC(NDS)-0833, 2021). A site's number counts its element's sites in the structure's order.", "Spin–orbit coupling is left out, which can move the gradients at and beside Gd. In our tests it moved some heavy elements' by next to nothing, and Bi's in Bi₂Se₃ by over half.", "The gradient at Gd is less sure than the known error says: in our tests on three metals, Gd's was 0.4 to 1.6 times the measured one.", "The gradients are those of the magnetic state, whose order, uneven filling of the orbitals or slight distortion can give a site a gradient or an asymmetry that the structure's symmetry forbids. Where it makes a site's atoms differ, the largest is given. An NQR line leaves out the hyperfine field of that order, which would split it.", "The remaining notes are on the crystal's structure and ground state.", "r²SCAN can choose the wrong magnetic order, or give one to a crystal that really has none."], "caution": "Some of these results are doubtful; see the notes after them.", "structure": {"cell": {"a": 4.029, "c": 9.021}, "sites": [["La", "1a", 0, 0, 0], ["Gd", "1b", 0.5, 0.5, 0.2599], ["Zn", "2c", 0.5, 0, 0.6297], ["As", "1a", 0, 0, 0.457], ["As", "1b", 0.5, 0.5, 0.8033], ["O", "2c", 0.5, 0, 0.1397]], "relaxed_in": "r²SCAN", "starting_structure": "a calculated one from the Open Quantum Materials Database"}, "values": {"sites": {"La": {"Vzz_1e21_V_per_m2": 6.92, "asymmetry": 0.0, "isotope": "139La", "quadrupole_coupling_size_MHz": 34.5, "highest_NQR_line_MHz": 7.38}, "Gd": {"Vzz_1e21_V_per_m2": 18.6, "asymmetry": 0.0, "isotope": "155Gd", "quadrupole_coupling_size_MHz": 572, "highest_NQR_line_MHz": 286}, "Zn": {"Vzz_1e21_V_per_m2": -0.82, "asymmetry": 0.84, "isotope": "67Zn", "quadrupole_coupling_size_MHz": 2.42, "highest_NQR_line_MHz": 0.657}, "As1": {"Vzz_1e21_V_per_m2": -0.125, "asymmetry": 0.0, "Vzz_axis": "along c", "isotope": "75As", "quadrupole_coupling_size_MHz": 0.941, "highest_NQR_line_MHz": 0.47}, "As2": {"Vzz_1e21_V_per_m2": 0.94, "asymmetry": 0.0, "Vzz_axis": "along c", "isotope": "75As", "quadrupole_coupling_size_MHz": 7.05, "highest_NQR_line_MHz": 3.52}, "O": {"Vzz_1e21_V_per_m2": -1.04, "asymmetry": 0.14, "isotope": "17O", "quadrupole_coupling_size_MHz": 0.645, "highest_NQR_line_MHz": 0.193}}}, "ground_state": {"method": "r²SCAN", "program": "dft", "energy_above_hull_meV_per_atom": 6, "magnetic_order": "antiferromagnetic"}, "notes_on_the_results": {"notes": ["By Löwdin's projections, As1's p orbital along the axis of Vzz holds 1.49 electrons, and the two across it 1.50 each on average; As2's p orbital along the axis of Vzz holds 1.49 electrons, and the two across it 1.49 each on average. These counts move charge from anions to cations, so they compare only between sites with like neighbours, and to about 0.03 electron. In our tests an imbalance of under 0.2 electron followed the gradient poorly.", "Where the asymmetry is near 1, Vzz's sign and axis say little.", "The remaining notes are on the crystal's structure and ground state.", "At its size, the gap in r²SCAN is typically 20 to 40% too narrow, by our tests, and can be under half the real one."]}, "run_times": {"this_property": ["r²SCAN single point with electric field gradients (16 atoms, 128 k-points, spin-polarised): 3.2 min on 4 vCPUs (Intel Xeon).", "r²SCAN single point (16 atoms, 128 k-points, spin-polarised): 3.1 min on 4 vCPUs (Intel Xeon).", "Together these used 25 vCPU-minutes."]}}